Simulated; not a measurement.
{"formula": "TeSe2O6", "space_group": "P2_1/c", "property": "lattice thermal conductivity", "of": {"temperature_K": 300}, "method": {"name": "harmonic phonons by finite displacements in r²SCAN", "program": "Our DFT code for the forces and phonopy 4.13 for the interpolation, with our own scripts for the force constants and sums", "known_error": "In our tests of r²SCAN, 11 of 136 crystals with a measured structure had an imaginary mode, and in 7 crystals whose lowest mode was at 20i to 73i cm⁻¹, VASP's lay within 9 cm⁻¹ of it."}, "notes": ["Wavevectors q are in the reciprocal axes of the conventional cell.", "The values leave out spin–orbit coupling.", "The remaining notes are on the crystal's structure and ground state.", "The gap in r²SCAN is typically 20 to 30% too narrow, by our tests.", "With spin–orbit coupling a gap in r²SCAN is usually too narrow, so it needn't be nearer the real one than the gap without."], "caution": "Some of these results are doubtful; see the notes after them.", "values": {"conductivity_W_per_m_K": null}, "structure": {"cell": {"a": 4.93, "b": 8.901, "c": 7.157, "beta": 109.36}, "sites": [["Te", "2a", 0, 0, 0], ["Se", "4e", 0.3584, 0.1459, 0.6765], ["O", "4e", 0.0958, 0.0486, 0.7306], ["O", "4e", 0.2504, 0.1723, 0.1893], ["O", "4e", 0.37, 0.6478, 0.5986]], "relaxed_in": "r²SCAN", "starting_structure": "a calculated one from the Open Quantum Materials Database"}, "ground_state": {"method": "r²SCAN", "program": "our DFT code", "energy_above_hull_meV_per_atom": 72, "magnetic_order": "none"}, "notes_on_the_results": {"notes": ["No conductivity was calculated, since the Boltzmann equation needs every phonon to be real.", "There are imaginary modes at 8 of the 8 wavevectors that were calculated. The lowest calculated mode is 186i cm⁻¹ at q = (1/2, 0, 0). It has 78% of its kinetic energy on O, 12% on Se and 11% on Te. O moves furthest. So the crystal would distort at 0 K, unless zero-point motion prevents it. Heat can make such a structure stable, which harmonic phonons can't show."]}, "run_times": {"this_property": ["Our DFT code, r²SCAN single point (18 atoms, 96 k-points): 43 s on 4 vCPUs (AMD EPYC).", "Our DFT code, r²SCAN single point, 131 runs: from 12 s (18 atoms, 96 k-points) to 59 s (36 atoms, 48 k-points) on 16 vCPUs, summing to 64 min.", "Our DFT code, r²SCAN DFPT permittivity and Born charges with their ground state (18 atoms, 48 k-points, further k-points of its own for the field's response): 47 s on 16 vCPUs (AMD EPYC).", "phonopy, phonon spectrum and thermal properties from given force constants (18 atoms): 5 s on 4 vCPUs (AMD EPYC).", "phonopy, phonon density of states from given force constants (18 atoms): 3 s on 4 vCPUs (AMD EPYC).", "Together these used 17 vCPU-hours."]}}